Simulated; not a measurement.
{"material": "amorphous Si₅₁Al₃₄La₁₅ oxynitride with 39% N", "nominal_atomic_percent": {"Al": 13.77, "La": 6.08, "N": 23.2, "O": 36.29, "Si": 20.66}, "how_its_cells_were_made": "The learned potential PET-MAD-S 1.6 cooled 6 melts of about 98 atoms (starting temperature 3700 to 4200 K) at 82 to 92 K/ps, with its pressure corrected to DFT's, to 45% of their starting temperature, and then to 300 K in a few ps. VASP, in r²SCAN+rVV10 without spin, then relaxed each glass's atoms and volume at 0 K. Springs kept the hot anions from pairing. So fast a quench leaves more disorder than a real glass has, and the composition may really crystallise or unmix.", "cell": "Number 6 of 6. One cell's values scatter about the glass's.", "atoms_in_the_cell": {"Al": 13, "La": 6, "N": 23, "O": 36, "Si": 21}, "structure": {"method": "A learned potential's quench, last relaxed in r²SCAN+rVV10 by our DFT code.", "cubic_cell_side_angstrom": 10.615, "positions_angstrom": {"Al": [[0.62, 2.43, 1.54], [6.01, 5.85, 7.44], [4.14, 2.81, 7.65], [4.61, 5.85, 0.24], [0.17, 6.55, 0.0], [6.36, 3.73, 1.22], [3.67, 3.36, 2.14], [4.63, 0.98, 10.54], [6.32, 1.14, 1.98], [2.69, 5.52, 8.57], [1.19, 1.26, 7.02], [7.15, 8.9, 6.87], [4.74, 8.0, 8.93]], "La": [[5.9, 6.27, 3.26], [1.13, 10.07, 9.84], [1.38, 9.02, 4.62], [8.52, 1.57, 10.15], [10.45, 5.58, 3.56], [10.1, 6.26, 7.5]], "N": [[5.19, 2.24, 5.74], [6.38, 5.59, 0.76], [4.19, 10.44, 6.36], [9.3, 1.02, 3.67], [4.64, 1.48, 8.78], [10.17, 1.83, 6.36], [4.29, 6.26, 9.08], [10.53, 3.91, 8.24], [6.55, 8.63, 2.35], [1.4, 10.08, 7.03], [9.85, 8.99, 3.05], [3.78, 9.49, 8.64], [3.76, 6.77, 1.74], [6.29, 0.09, 0.47], [5.72, 7.7, 7.18], [7.41, 8.05, 10.24], [7.62, 2.43, 1.78], [7.42, 5.56, 8.71], [7.64, 3.0, 4.43], [7.49, 8.81, 5.0], [10.33, 0.84, 1.08], [9.35, 4.56, 5.92], [3.03, 8.02, 6.31]], "O": [[8.04, 2.96, 7.83], [0.84, 3.36, 0.1], [3.37, 4.55, 0.69], [1.78, 6.68, 4.4], [1.23, 0.05, 2.97], [4.3, 6.23, 5.32], [6.46, 10.14, 7.93], [1.21, 6.06, 9.31], [2.31, 2.13, 2.14], [10.19, 7.99, 9.72], [4.93, 2.18, 1.3], [9.8, 9.9, 5.55], [9.94, 7.41, 5.19], [4.85, 8.46, 0.22], [5.49, 4.08, 7.83], [1.03, 6.09, 1.49], [7.68, 0.83, 5.89], [8.53, 8.22, 7.75], [3.47, 0.88, 3.9], [9.13, 5.91, 0.22], [2.48, 4.53, 3.0], [5.23, 4.13, 2.63], [10.08, 3.34, 2.66], [3.14, 0.36, 0.72], [9.14, 10.22, 9.35], [1.2, 1.63, 8.77], [2.74, 2.06, 6.39], [6.71, 3.22, 10.07], [8.12, 5.47, 3.67], [3.34, 9.41, 2.53], [6.27, 0.49, 3.71], [2.09, 8.39, 0.38], [5.04, 8.58, 4.48], [6.7, 5.37, 5.83], [2.72, 3.72, 8.64], [2.1, 5.55, 6.85]], "Si": [[7.6, 6.23, 10.34], [8.74, 8.68, 9.31], [6.39, 9.34, 3.83], [6.63, 1.78, 5.08], [4.94, 0.06, 7.95], [2.94, 9.52, 7.16], [4.67, 7.83, 5.86], [9.56, 3.28, 7.04], [8.68, 2.51, 3.09], [7.89, 4.61, 5.06], [1.14, 3.23, 9.14], [10.19, 10.6, 2.56], [2.75, 0.46, 2.39], [6.95, 3.91, 8.64], [9.26, 0.81, 5.38], [2.7, 6.44, 5.68], [3.88, 1.24, 5.44], [2.55, 5.58, 1.78], [6.41, 9.02, 0.73], [9.13, 8.69, 4.57], [3.43, 8.37, 1.25]]}}, "density": {"method": "The volume that VASP's r²SCAN+rVV10 gave after the learned potential's quench.", "known_error": "It was 4% from the measured density (root mean square) in 45 oxide glasses and dense films.", "g_per_cm3": 3.71}, "thermal_conductivity": {"method": "Calculated by the harmonic theory of Allen and Feldman, in r²SCAN+rVV10 without spin, by our plane-wave PAW DFT code. That relaxed the cell's atoms again at its volume, to 0.003 eV/Å, and found its force constants by perturbation theory, at 500 eV and Γ. They were interpolated to 4×4×4 wavevectors, with the long-ranged forces of the Born charges. A mode's diffusivity sums its couplings to the others by the heat flux, and we gave that sum's delta function a Gaussian's standard deviation of 1.5 meV, which is four spacings of the lower half of the modes. The modes have Bose–Einstein statistics, and the structure is frozen at every temperature. Anharmonicity, the long free paths of sound waves, any electrons' heat and a film's interfaces are left out.", "known_error": "It usually reads low, and it failed its check on films. For about 55 bulk oxide glasses at room temperature, it gave a median 0.8 of the measured value, and 0.65 to 1.1 for eight in ten. About a quarter of those were measured as diffusivities, which we multiplied by our own heat capacities. For 19 oxide and nitride films the median was 0.8 too, but that range was 0.5 to 1.6, and it predicted the changes between one laboratory's films no better than assuming none. In–Zn and In–Ga–Zn oxides read 0.45 to 0.75, and no oxide of Hf or Zr could be checked. Other temperatures are nearly unchecked, and the cold values can be much lower still, as Si₃N₄'s was at 100 K.", "at_300_k_w_per_m_k": 0.947, "along_x_y_and_z_at_300_k_w_per_m_k": [1.03, 0.9, 0.908], "by_temperature_w_per_m_k": {"100 K": 0.397, "150 K": 0.599, "200 K": 0.751, "250 K": 0.863, "300 K": 0.947, "400 K": 1.06, "500 K": 1.13, "600 K": 1.17}}, "dielectric_response": {"method": "Perturbation theory in r²SCAN+rVV10 by our DFT code, on a shifted 2×2×2 mesh, with the ions' part from the harmonic modes at Γ. One soft mode can dominate that part in a cell.", "known_error": "These weren't themselves checked against measurements. In 356 oxide cells both constants were a median 2% above those of a method in VASP, whose static constant erred by about 25% against measured oxides. That one was 1.6 to 1.8 times too high for five of nine films with much La or Zr, and only 0.4 to 0.6 of the four highest measured constants, those of Nb₂O₅, SrTa₂O₆, LaLuO₃ and a bismuth borate.", "electronic_dielectric_constant": 3.5, "static_dielectric_constant": 10.8, "mean_born_charges_e": {"Al": 2.8, "La": 4.0, "N": -2.31, "O": -2.03, "Si": 3.13}}, "run_times": ["r²SCAN+rVV10 relaxation, perturbation theory with a field and Allen–Feldman sums in our DFT code (99 atoms): 384 s on 16 vCPUs (AMD EPYC)."]}